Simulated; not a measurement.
{"formula": "AgGa3Al12", "space_group": "P4/mmm", "property": "plasma frequency and Fermi velocity", "method": {"name": "r²SCAN", "program": "The DFT code and BoltzTraP2 26.3.1", "known_error": "In our tests on 28 metals, its plasma frequencies missed the measured ones by 13% in the median and were mostly too high, most of all in the magnets Fe and FeSn, at 1.7 and 2.6 times the measured."}, "notes": ["BoltzTraP2 interpolated the bands from 9272 irreducible k-points. The sums over the Fermi surface are at 300 K, without spin–orbit coupling. The plasma frequency is Drude's, unscreened. All electrons are taken to have one mean free path λ, which isn't calculated. Correlations that make electrons heavier are left out."], "caution": "Some of these results are doubtful; see the notes after them.", "values": {"plasma_frequency_eV": 8.82, "rms_fermi_velocity_1e5_m_per_s": 11.3, "resistivity_times_mean_free_path_1e-16_ohm_m2": 7.73, "lowest_plasma_frequency_eV": 7.11, "highest_plasma_frequency_eV": 9.56, "resistivity_times_mean_free_path_along_best_axis_1e-16_ohm_m2": 6.77, "resistivity_times_mean_free_path_along_worst_axis_1e-16_ohm_m2": 10.8}, "structure": {"cell": {"a": 4.919, "c": 11.04}, "sites": [["Ag", "1a", 0, 0, 0], ["Ga", "1b", 0, 0, 0.5], ["Ga", "2g", 0, 0, 0.2508], ["Al", "1c", 0.5, 0.5, 0], ["Al", "1d", 0.5, 0.5, 0.5], ["Al", "2h", 0.5, 0.5, 0.2493], ["Al", "4i", 0, 0.5, 0.1255], ["Al", "4i", 0, 0.5, 0.3742]], "relaxed_in": "r²SCAN", "starting_structure": "a calculated one from the Alexandria database"}, "ground_state": {"method": "r²SCAN", "program": "dft", "energy_above_hull_meV_per_atom": 129, "magnetic_order": "none"}, "notes_on_the_results": {"notes": ["The plasma frequency is 9.56 eV in the ab plane and 7.11 along c, with a root mean square of 8.82. On their own k-mesh, these sums have 0.39 states per eV and atom at the Fermi level.", "The resistivity times λ is 6.77 × 10⁻¹⁶ Ω m² in the ab plane and 10.8 along c, with a harmonic mean of 7.73.", "These figures aren't quite converged: between the two densest k-meshes that were used, the lowest, the middle and the highest plasma frequency differ by 0.16, 0.31 and 0.31 eV, and their root mean square by 3%."]}, "run_times": {"this_property": ["r²SCAN single point with band energies, 20 runs (16 atoms, 192 k-points): from 6 s (bands at 40 k-points) to 50 s (bands at 1,546 k-points) on 16 vCPUs, summing to 8.2 min.", "BoltzTraP2, band interpolation and Boltzmann transport, 5 runs (16 atoms, 10 bands): from 13 s (40 irreducible k-points) to 39 s (1,281 irreducible k-points) on 4 vCPUs (AMD EPYC), summing to 1.9 min.", "BoltzTraP2, band interpolation and Boltzmann transport, 2 runs (16 atoms, 10 bands): 74 s (3,410 irreducible k-points) and 7.0 min (9,272 irreducible k-points) on 32 vCPUs (AMD EPYC).", "Together these used 6.7 vCPU-hours."]}}